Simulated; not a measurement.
{"formula": "C14H22N2NiO4S4", "space_group": "P-1", "property": "Bader charges", "method": {"name": "r²SCAN+rVV10, with Bader's analysis of the density", "program": "our DFT code", "known_error": "In our tests on over 100 crystals, our DFT code's and VASP's mean charges of an element differed by 0.01 e in the median, and by about 0.3 e at most, in perchlorates, where our DFT code's match a calculation with all the electrons."}, "notes": ["Sites are numbered by element in the order of the structure's list, and are given only where an element's atoms differ by 0.05 e or more.", "A Bader charge is not an oxidation state: in a salt it's usually smaller, and in an alloy it also counts how the atoms share the space.", "Our own script averages the atoms' charges, and gives any maximum of the density on a bond between two like atoms of a non-metal or metalloid to those atoms."], "caution": "The crystal's structure or ground state is in some doubt; see the notes after the results.", "values": {"mean_charges_e": {"N": -1.12, "H": 0.12, "Ni": 0.54, "C": 0.32, "O": -1.2, "S": -0.15}, "charges_of_unlike_sites_e": {"H1": 0.07, "H2": 0.03, "H3": 0.02, "H4": 0.52, "H5": 0.03, "H6": 0.04, "H7": 0.03, "H8": 0.01, "H9": 0.01, "H10": 0.49, "H11": 0.08, "C1": 0.81, "C2": 0.28, "C3": 0.79, "C4": 0.0, "C5": 0.04, "C6": 0.28, "C7": 0.01}, "mean_basin_volumes_Å3": {"N": 10.3, "H": 5.7, "Ni": 12.3, "C": 7.7, "O": 17.8, "S": 26.8}}, "structure": {"cell": {"a": 7.489, "b": 7.804, "c": 8.447, "alpha": 100.5, "beta": 97.98, "gamma": 104.64}, "sites": [["N", "2i", 0.3139, 0.2949, 0.7673], ["H", "2i", 0.0902, 0.0652, 0.7552], ["H", "2i", 0.1015, 0.1431, 0.5708], ["H", "2i", 0.1968, 0.8574, 0.5526], ["H", "2i", 0.2355, 0.3806, 0.8077], ["H", "2i", 0.3386, 0.3929, 0.5558], ["H", "2i", 0.3435, 0.7436, 0.2917], ["H", "2i", 0.3712, 0.959, 0.7309], ["H", "2i", 0.3559, 0.0652, 0.4003], ["H", "2i", 0.3647, 0.6804, 0.4799], ["H", "2i", 0.4005, 0.2829, 0.8688], ["H", "2i", 0.4794, 0.4879, 0.2707], ["Ni", "1a", 0, 0, 0], ["C", "2i", 0.0533, 0.6222, 0.8545], ["C", "2i", 0.1845, 0.1158, 0.6754], ["C", "2i", 0.2454, 0.7312, 0.9623], ["C", "2i", 0.2961, 0.9864, 0.6217], ["C", "2i", 0.4367, 0.0619, 0.5182], ["C", "2i", 0.4346, 0.3782, 0.6593], ["C", "2i", 0.4462, 0.7429, 0.397], ["O", "2i", 0.0318, 0.4644, 0.7828], ["O", "2i", 0.3707, 0.6553, 0.9735], ["S", "2i", 0.1197, 0.2685, 0.1585], ["S", "2i", 0.2705, 0.9524, 0.0576]], "relaxed_in": "r²SCAN+rVV10", "starting_structure": "a measured one from the Crystallography Open Database"}, "ground_state": {"method": "r²SCAN+rVV10", "program": "our DFT code", "energy_above_hull_meV_per_atom": 131, "magnetic_order": "none"}, "notes_on_the_results": {"notes": ["The basins leave out 3% of the cell, where the density is under 0.001 electrons per bohr³.", "The remaining notes are on the crystal's structure and ground state.", "In our tests on crystals of molecules, so narrow a gap in r²SCAN+rVV10 was typically 40 to 50% narrower than HSE06's."]}, "run_times": {"this_property": ["Our DFT code, r²SCAN+rVV10 single point with Bader charges (47 atoms, 96 k-points): 31 s on 16 vCPUs (AMD EPYC)."]}}